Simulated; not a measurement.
{"formula": "SrIn2Se4", "space_group": "Fddd", "property": "point defect", "of": {"defect": "In on Se's site", "site": ["Se", "32h", 0.0178, 0.2514, 0.5889]}, "method": {"name": "DD-RSH-CAM supercell at one k-point, with the atoms held where r²SCAN+rVV10 left them after a search in PBEsol, and corrected for its size", "program": "VASP 6.6.1, with our DFT code for the band gap and the permittivities, and pydefect 0.10.1 for the correction", "known_error": "This sort of defect wasn't checked systematically, but donors' levels deeper than 0.1 eV were 0.4 eV from measured ones on average, and anion vacancies' 0.2 eV."}, "notes": ["Charges from +3 to −3 were calculated, in a supercell of 56 atoms whose images lie 12.9 Å apart. There, at one mean-value k-point, away from Γ, VASP relaxed 27 defect structures with PBEsol, and then, with r²SCAN+rVV10, the best at each charge that the defect held. A relaxation stops, often at its first step in the second functional, once it is predicted to gain under 4 meV more in the first or 8 meV in the second, and that gain is counted. One that runs out of steps may have up to 50 meV left. The size correction (after Kumagai and Oba) uses a static permittivity of 8.7 to 11.7 by axis. Of three sites it is on the one that is lowest at a charge of −3, by 0.08 and 0.19 eV in PBEsol. Its other charges were started only there, and on another site its levels may differ. Of the four sites that Se has, only three were calculated.", "The remaining notes are on the crystal's structure and ground state.", "The gap in r²SCAN+rVV10 is typically 20 to 30% too narrow, by our tests."], "caution": "Some of these results are doubtful; see the notes after them.", "structure": {"origin_choice": 2, "cell": {"a": 13.551, "b": 21.907, "c": 21.977}, "sites": [["Sr", "8a", 0.125, 0.125, 0.125], ["Sr", "8b", 0.125, 0.125, 0.625], ["Sr", "16f", 0.125, 0.3722, 0.125], ["In", "32h", 0.0883, 0.0001, 0.9458], ["In", "32h", 0.1248, 0.2506, 0.4888], ["Se", "32h", 0.0014, 0.0901, 0.4999], ["Se", "32h", 0.0012, 0.3409, 0.2498], ["Se", "32h", 0.0094, 0.0014, 0.1577], ["Se", "32h", 0.0178, 0.2514, 0.5889]], "relaxed_in": "r²SCAN+rVV10", "starting_structure": "a calculated one from the Materials Project"}, "values": {"host_band_gap_eV": 3.02, "stable_charges": [3, 1, 0, -1], "further_charges_may_be_stable": true, "transition_levels": [{"charges": "+3/+1", "above_valence_band_eV": 1.06, "below_conduction_band_eV": 1.96}, {"charges": "+1/0", "above_valence_band_eV": 2.25, "below_conduction_band_eV": 0.77}, {"charges": "0/-1", "above_valence_band_eV": 2.48, "below_conduction_band_eV": 0.54}]}, "ground_state": {"method": "r²SCAN+rVV10", "program": "our DFT code", "energy_above_hull_meV_per_atom": 0, "magnetic_order": "none"}, "notes_on_the_results": {"notes": ["VASP then ran DD-RSH-CAM on six of the defect's structures and on the perfect cell, with the atoms held. Those are the states that were stable in r²SCAN or might become so, and the hybrid hasn't tested any other charge. The valence-band top is the perfect cell's highest level, moved by r²SCAN's step from its k-point to the true top, and the gap of 3.0 eV is DD-RSH-CAM's by our DFT code. DD-RSH-CAM's share of exact exchange falls from 100% at short range to 16% at long range, which is the inverse of the crystal's electronic permittivity, and is half way between at 0.4 Å.", "As the Fermi level rises through the gap, the defect's charge seems to go from +3 to +1, then 0, then −1. (+3/+1) lies 1.06 eV above the valence-band top and 1.96 eV below the conduction-band bottom. It takes more than one electron at once, but there the charge +2 lies 0.04 eV higher, so near that a negative U isn't shown. (+1/0) lies 2.25 eV above the valence-band top and 0.77 eV below the conduction-band bottom. (0/−1) lies 2.48 eV above the valence-band top and 0.54 eV below the conduction-band bottom.", "Counting from the valence-band top, the study from r²SCAN+rVV10's energies, in HSE06's gap of 2.6 eV, has (+3/+1) at 0.66 eV; (+1/0) at 1.78 eV; (0/−1) at 2.07 eV. That puts (+3/+1) 1.89 eV, (+1/0) 0.77 eV and (0/−1) 0.48 eV below HSE06's conduction-band bottom.", "At a charge of −1, it has 1 In at 2.96 Å, 5 Se at 3.05 to 3.61 Å and 2 Sr at 3.61 Å, where Se had 2 In at 2.55 to 2.63 Å and 2 Sr at 3.23 Å (of which 1 Sr is now 6.18 Å away and 1 In is now 4.38 Å away), and lies 3.0 Å off the site. At a charge of 0, with one unpaired electron and 46% of the atoms' spin on two In, it has 3 In at 3.09 to 3.76 Å, 7 Se at 3.11 to 3.71 Å and 2 Sr at 3.57 to 3.61 Å, where Se had 3 In at 2.55 to 3.82 Å and 2 Sr at 3.23 Å (of which 1 Sr is now 6.38 Å away and 1 In is now 4.62 Å away), and lies 3.2 Å off the site. At a charge of +1, it has 5 Se at 2.97 to 3.55 Å, 1 In at 3.04 Å and 2 Sr at 3.54 to 3.58 Å, where Se had 2 In at 2.55 to 2.63 Å and 2 Sr at 3.23 Å (of which 1 Sr is now 6.26 Å away and 1 In is now 5.57 Å away), and lies 3.1 Å off the site, and 2 In atoms have moved 0.7 to 0.8 Å off their sites. At a charge of +3, it has 2 Se at 2.64 to 2.72 Å and 2 In at 2.81 to 3.20 Å, where Se had 2 In at 2.55 to 2.63 Å and 2 Sr at 3.23 Å (of which 2 Sr are now 3.68 to 4.80 Å away), and lies 1.8 Å off the site, and one In atom has moved 1.2 Å away from the defect's site.", "Not every starting structure settled in the search for a distortion that traps an electron at a charge of +1, so a lower state at a charge of 0 may have been missed.", "No charge more positive than +3 was calculated, though it may reach one, so a level may be missing. At a charge of −1, 0 and +1 it has moved so far that it is really an interstitial beside a vacancy. Only the nearest neighbours are listed, so longer bonds may be left out.", "The study in r²SCAN has these doubts, which the hybrid hasn't tested. A separate search, for the crystal's doping limits, found this defect lower, with a formation energy at the valence-band top of −1.03 eV at a charge of +3 and −0.30 eV at +2, though perhaps on another site. So a stable charge or a level may be missing or wrong here.", "The charge 0 is stable by only 0.11 eV, which is within this method's error, so it may not be stable at all."]}, "run_times": {"this_property": ["Our DFT code, r²SCAN DFPT permittivity and Born charges with their ground state (56 atoms, 16 k-points, further k-points of its own for the field's response): 18 s on one H100 GPU.", "Our DFT code, RPA@r²SCAN dielectric matrix at one q-point with its ground state (56 atoms, 1 k-point, 6,804 empty bands, 100 eV screening cutoff): 13 min on 16 vCPUs (AMD EPYC).", "Our DFT code, DD-RSH-CAM single point (56 atoms, 4 k-points): 8.1 min on 32 vCPUs (AMD EPYC).", "Our DFT code, DD-RSH-CAM's screened stand-in single point with band energies (56 atoms, 4 k-points, bands at 2 k-points): 33 min on 32 vCPUs (Intel Xeon).", "Our DFT code, r²SCAN single point, 2 runs (56 atoms): 53 s (2×2×2 k-mesh) and 74 s (3×3×3 k-mesh) on 4 vCPUs (Intel Xeon 6975P-C).", "Our DFT code, r²SCAN single point with band energies, 3 runs (56 atoms): from 82 s (3×3×3 k-mesh, bands at 4 k-points) to 6.0 min (2×2×2 k-mesh, bands at 12 k-points) on 4 vCPUs, summing to 11 min.", "Our DFT code, HSE06 single point with band energies (56 atoms, 4 k-points, bands at 2 k-points): 10 min on 32 vCPUs (AMD EPYC).", "Our DFT code, r²SCAN DFPT Γ-point phonons, permittivity and Born charges with their ground state (56 atoms, 16 k-points, further k-points of its own for the field's response): 14 min on 16 vCPUs (AMD EPYC).", "pydefect, finite-size charge corrections, 37 runs: 2 to 3 s each on 4 vCPUs, summing to 77 s.", "Its runs, timed or not, include those on the perfect crystal, and the semilocal search for the defect's structures."]}}